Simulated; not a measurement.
{"material": "amorphous SiO₂/largely crystalline HfO₂ with an oxide layer of 50% C and 50% Y", "family": "dipole layers between amorphous silica and largely crystalline hafnia", "design": {"dopant": "Y", "codopant": "C", "share": 50}, "added_cations_1e14_per_cm2": {"C": 3.63, "Y": 3.63}, "method": "Learned potentials made this structure. NEP89 quenched the two films, and PET-MAD relaxed them, and then, with every mass set to 25 u, melted the middle of the stack at 5000 K, held it at 3200 K for 4.5 ps, cooled it to 1400 K in 9 ps and then to 100 K, and relaxed it. r²SCAN at 500 eV (PAW, Γ point, dipole correction) then relaxed it for up to 12 steps, towards 0.12 eV/Å. Atoms tagged 0 stayed where the potentials put them, and those tagged 2 moved as one body. The undoped stacks' and crystalline oxides' values were calculated beforehand in the DFT code, with the same PAW files. A threshold shift is the vacuum step of a blank, which is the same stack with a layer of HfO₂, less this stack's. In trials with C alone, no chain of bonds joined the silica to the hafnia in 12 of 16 cells. The shift of such a cell is that of two separate faces with the oxide between them, and not of a bonded gate stack. About half of the carbon was free CO₂.", "check_against_measurements": "This method missed its check: for six elements, differences between mean shifts were 0.32 V off, where 0.25 was allowed and predicting no change gives 0.44. That supports a large change's direction, and not its size. The other quantities are unchecked. No measured shift was compared for C. Measured with Y alone, in other stacks: −0.14 V for 0.1 nm of its oxide, and −0.22 V for 0.7 nm (Zheng et al., IEEE Transactions on Electron Devices, 2022).", "limits": "There is no silicon channel, gate metal or fixed charge, and the layer was put at the interface by hand. The potentials have no explicit long-range electrostatics. PET-MAD's energies favour large dipoles more than r²SCAN's do, so it probably exaggerates differences between layers. The slab's free faces can set its gap. The melt's height is fixed by an assumed volume for each oxide, which the added thickness mostly repeats.", "note": "This is one small glass. Its step scatters from glass to glass by 0.6 to 1.2 V, depending on the layer, so only the mean of many is a prediction. A state's shares are as the DFT code divides it among the atoms, and another division would give other shares.", "zero_of_the_shifts": "The blank only adds HfO₂ to HfO₂, which should shift nothing, yet its vacuum step lies 0.26 ± 0.05 V from that of the stack with no layer, for an unknown cause. So the zero of these shifts is unsure by about that much, and those from the blank were mostly more negative than the measured ones.", "threshold_shift_of_all_cells_V": {"mean": -0.481, "standard_error": 0.088, "cells": 124, "mean_from_the_stack_with_no_layer": -0.215}, "r2SCAN": {"vacuum_step_hafnia_less_silica_eV": -1.009, "slab_gap_eV": 4.011, "highest_filled_state_shares": {"O": 0.95, "Si": 0.0, "Hf": 0.05, "Y": 0.0, "C": 0.0}, "lowest_empty_state_shares": {"O": 0.39, "Si": 0.0, "Hf": 0.61, "Y": 0.0, "C": 0.0}, "threshold_shift_V": -0.666, "largest_force_left_eV_per_angstrom": 0.963, "dopants": {"C": {"effective_coordination_number": 2.72, "oxygen_bond_angstrom": 1.253, "share_of_its_oxygens_on_Si": 0.09, "share_of_its_oxygens_on_Hf": 0.55}, "Y": {"effective_coordination_number": 5.04, "oxygen_bond_angstrom": 2.218, "share_of_its_oxygens_on_Si": 0.33, "share_of_its_oxygens_on_Hf": 0.5}}, "Si_O_Si_bridges": 45, "oxygens_on_one_Si": 6, "O_O_bonds": 0}, "structure_from_the_learned_potentials": {"cell_angstrom": [10.5, 10.5, 30.0], "elements": "O O O Si O O O Si Si Si O O O O Si O O O O O O O O O O Si Si O O O Si Si O Si O O Si O O O Si Si Si O Si O O Si O O O O O O O O Si O Si O O Si Si O Si O Si Si O Si O O O Hf O O Hf O O Hf O O O Hf O O Hf Hf Hf O O Hf Hf O O O Hf Hf O O O O O O O Hf O Hf Hf Hf O O O O O O O Hf O O Hf O O Hf O Hf O O O Hf Hf O Hf O O O O O O O O Hf Hf O O O O Y Y O O O O O C O C O O O Y C O O Y C", "tags": "1001110110101101100000101001101011100010000010100111001000101100001101112212211111121222211122112122221221111212122211112211211111112121122221211111111111111111111111", "positions_angstrom": [[8.314, 1.113, 13.413], [8.244, 7.063, 5.276], [1.873, 1.411, 7.095], [2.896, 5.316, 11.393], [2.001, 5.942, 12.617], [2.571, 6.397, 10.235], [1.326, 9.439, 7.364], [7.383, 6.421, 11.04], [9.918, 2.552, 9.796], [7.905, 9.722, 8.571], [10.049, 3.578, 17.744], [9.821, 8.393, 6.554], [6.929, 5.108, 11.9], [2.14, 2.948, 12.909], [4.308, 3.884, 6.484], [2.696, 0.713, 11.666], [5.46, 3.466, 10.409], [9.495, 9.501, 8.901], [7.973, 9.884, 5.361], [5.726, 4.216, 5.761], [7.394, 2.097, 5.628], [3.8, 10.243, 7.589], [0.298, 1.067, 12.699], [7.485, 3.846, 7.678], [7.536, 5.971, 9.488], [7.238, 3.66, 6.065], [0.405, 1.994, 6.844], [0.846, 2.488, 10.584], [4.324, 5.108, 12.201], [1.698, 5.361, 7.831], [5.961, 9.177, 11.0], [2.68, 9.256, 8.212], [2.945, 3.987, 10.412], [2.933, 9.699, 11.106], [9.0, 1.551, 10.754], [7.784, 0.582, 7.691], [1.443, 4.853, 6.301], [3.001, 4.612, 5.79], [5.58, 3.03, 13.071], [8.394, 4.509, 5.286], [8.338, 4.94, 8.536], [3.43, 1.327, 7.485], [1.965, 6.646, 8.77], [0.536, 7.417, 8.827], [9.322, 8.162, 12.623], [4.382, 4.26, 8.088], [9.248, 4.043, 9.608], [0.031, 8.687, 7.957], [7.431, 8.528, 7.533], [2.125, 9.625, 9.707], [4.421, 9.37, 10.562], [6.106, 10.004, 12.345], [0.649, 3.451, 6.208], [0.347, 5.81, 5.497], [6.957, 9.752, 9.848], [4.195, 2.248, 6.397], [9.213, 5.822, 5.812], [9.158, 5.789, 7.439], [5.635, 4.143, 11.88], [9.852, 1.128, 5.964], [2.57, 7.555, 14.692], [1.524, 1.838, 11.933], [8.248, 0.815, 6.137], [3.086, 7.684, 8.152], [8.273, 8.459, 6.118], [10.147, 2.132, 8.24], [1.873, 7.49, 13.244], [4.134, 3.403, 9.458], [3.798, 1.894, 8.957], [9.275, 0.743, 12.182], [2.487, 8.604, 12.215], [6.26, 7.577, 11.144], [9.261, 1.103, 22.448], [5.338, 9.939, 23.149], [4.982, 4.227, 19.242], [4.064, 2.797, 24.346], [5.537, 6.26, 22.836], [4.965, 6.325, 20.825], [9.594, 8.069, 21.956], [3.304, 4.835, 20.353], [4.249, 1.327, 15.072], [3.877, 6.577, 18.774], [4.645, 0.969, 18.492], [2.957, 7.822, 24.093], [1.277, 10.132, 16.428], [1.169, 4.473, 22.653], [5.431, 2.727, 22.806], [7.891, 1.06, 23.984], [0.5, 6.469, 22.636], [5.23, 2.097, 20.67], [10.362, 2.629, 20.339], [8.696, 0.866, 19.746], [2.717, 4.476, 23.956], [3.518, 9.777, 24.541], [9.031, 3.874, 22.189], [7.343, 7.031, 21.781], [0.099, 2.671, 22.913], [5.969, 2.499, 18.887], [6.137, 8.208, 23.638], [6.986, 6.047, 24.334], [3.924, 4.38, 22.311], [6.452, 4.445, 22.429], [5.685, 5.747, 16.965], [8.851, 9.581, 23.947], [1.263, 8.418, 23.183], [5.906, 6.053, 19.058], [4.86, 9.547, 20.355], [6.068, 9.662, 18.722], [1.33, 2.785, 18.983], [8.112, 7.682, 23.508], [9.878, 0.56, 18.044], [9.26, 2.73, 24.466], [2.195, 6.48, 21.101], [1.586, 2.806, 24.518], [1.688, 6.231, 24.397], [1.241, 0.814, 22.978], [7.851, 5.561, 19.371], [8.607, 7.545, 20.108], [9.833, 2.441, 15.811], [2.151, 0.924, 18.69], [10.349, 9.91, 22.385], [3.991, 7.85, 22.435], [10.357, 10.398, 20.47], [10.087, 0.398, 16.096], [6.275, 0.117, 24.724], [3.364, 7.934, 20.317], [2.5, 8.552, 18.33], [2.676, 2.716, 20.513], [10.034, 8.193, 18.889], [3.555, 0.849, 20.319], [9.117, 4.274, 20.258], [2.254, 9.639, 20.622], [8.023, 4.373, 23.832], [9.094, 9.296, 15.471], [6.554, 0.998, 22.42], [9.992, 5.958, 20.786], [7.8, 9.656, 20.198], [6.785, 2.812, 24.314], [9.416, 6.106, 23.844], [3.941, 1.0, 22.47], [4.142, 6.088, 24.355], [0.917, 9.618, 18.863], [2.817, 1.196, 24.117], [6.852, 7.815, 18.775], [9.271, 9.613, 11.928], [8.782, 6.998, 11.647], [9.753, 5.981, 15.688], [3.689, 3.225, 14.259], [6.206, 0.903, 13.81], [4.839, 9.095, 17.147], [1.938, 4.596, 18.948], [4.05, 4.759, 15.91], [1.325, 2.709, 16.762], [5.67, 3.495, 16.836], [7.998, 9.062, 14.804], [1.226, 6.256, 16.862], [0.229, 6.131, 16.266], [0.245, 7.803, 13.281], [6.928, 9.6, 15.114], [7.177, 0.806, 18.282], [3.48, 7.281, 16.726], [5.148, 4.626, 16.578], [7.76, 2.739, 19.82], [8.109, 8.208, 13.819], [3.421, 0.246, 16.78], [0.048, 2.961, 16.747]]}, "structure_after_r2SCAN": {"cell_angstrom": [10.5, 10.5, 30.0], "elements": "O O O Si O O O Si Si Si O O O O Si O O O O O O O O O O Si Si O O O Si Si O Si O O Si O O O Si Si Si O Si O O Si O O O O O O O O Si O Si O O Si Si O Si O Si Si O Si O O O Hf O O Hf O O Hf O O O Hf O O Hf Hf Hf O O Hf Hf O O O Hf Hf O O O O O O O Hf O Hf Hf Hf O O O O O O O Hf O O Hf O O Hf O Hf O O O Hf Hf O Hf O O O O O O O O Hf Hf O O O O Y Y O O O O O C O C O O O Y C O O Y C", "tags": "1001110110101101100000101001101011100010000010100111001000101100001101112212211111121222211122112122221221111212122211112211211111112121122221211111111111111111111111", "positions_angstrom": [[8.488, 1.162, 13.524], [8.244, 7.063, 5.276], [1.873, 1.411, 7.095], [2.944, 5.277, 11.366], [2.068, 5.952, 12.563], [2.615, 6.342, 10.196], [1.326, 9.439, 7.364], [7.344, 6.51, 10.951], [9.922, 2.579, 9.787], [7.905, 9.722, 8.571], [9.765, 4.116, 17.424], [9.821, 8.393, 6.554], [6.984, 5.187, 11.833], [2.19, 3.115, 12.827], [4.308, 3.884, 6.484], [2.663, 0.787, 11.691], [5.541, 3.49, 10.321], [9.495, 9.501, 8.901], [7.973, 9.884, 5.361], [5.726, 4.216, 5.761], [7.394, 2.097, 5.628], [3.8, 10.243, 7.589], [0.329, 1.257, 12.821], [7.485, 3.846, 7.678], [7.497, 5.998, 9.423], [7.238, 3.66, 6.065], [0.405, 1.994, 6.844], [0.843, 2.519, 10.577], [4.394, 5.059, 12.153], [1.698, 5.361, 7.831], [5.976, 9.244, 11.018], [2.68, 9.256, 8.212], [2.992, 3.943, 10.403], [2.91, 9.816, 11.051], [9.022, 1.607, 10.799], [7.784, 0.582, 7.691], [1.443, 4.853, 6.301], [3.001, 4.612, 5.79], [5.772, 3.034, 12.942], [8.394, 4.509, 5.286], [8.338, 4.94, 8.536], [3.43, 1.327, 7.485], [1.965, 6.646, 8.77], [0.536, 7.417, 8.827], [9.308, 8.218, 12.555], [4.382, 4.26, 8.088], [9.247, 4.064, 9.611], [0.031, 8.687, 7.957], [7.431, 8.528, 7.533], [2.146, 9.788, 9.641], [4.436, 9.524, 10.641], [6.27, 10.054, 12.349], [0.649, 3.451, 6.208], [0.347, 5.81, 5.497], [6.97, 9.772, 9.849], [4.195, 2.248, 6.397], [9.213, 5.822, 5.812], [9.158, 5.789, 7.439], [5.752, 4.156, 11.786], [9.852, 1.128, 5.964], [2.573, 7.879, 14.355], [1.552, 1.958, 11.94], [8.248, 0.815, 6.137], [3.086, 7.684, 8.152], [8.273, 8.459, 6.118], [10.147, 2.132, 8.24], [1.815, 7.536, 13.013], [4.174, 3.391, 9.438], [3.798, 1.894, 8.957], [9.354, 0.816, 12.201], [2.306, 8.623, 11.923], [6.178, 7.62, 11.093], [9.171, 1.435, 21.746], [5.247, 10.272, 22.447], [4.905, 4.559, 18.537], [3.974, 3.129, 23.645], [5.446, 6.592, 22.134], [4.876, 6.64, 20.166], [9.511, 8.398, 21.256], [3.193, 5.166, 19.639], [4.291, 1.427, 14.718], [3.71, 6.855, 18.22], [4.556, 1.244, 17.863], [2.867, 8.155, 23.391], [1.142, 10.655, 15.761], [1.079, 4.805, 21.952], [5.34, 3.059, 22.104], [7.801, 1.392, 23.283], [0.409, 6.802, 21.934], [5.116, 2.446, 19.994], [10.29, 2.922, 19.758], [8.609, 1.216, 19.089], [2.627, 4.808, 23.254], [3.428, 10.11, 23.84], [8.945, 4.218, 21.498], [7.253, 7.367, 21.079], [0.008, 3.003, 22.211], [5.862, 2.805, 18.24], [6.046, 8.541, 22.936], [6.895, 6.38, 23.632], [3.833, 4.712, 21.609], [6.361, 4.778, 21.728], [5.642, 6.07, 16.366], [8.761, 9.914, 23.245], [1.172, 8.75, 22.482], [5.847, 6.383, 18.466], [4.78, 9.871, 19.756], [6.026, 9.976, 18.13], [1.177, 3.071, 18.323], [8.022, 8.014, 22.806], [9.745, 0.96, 17.373], [9.17, 3.062, 23.764], [2.091, 6.808, 20.424], [1.496, 3.138, 23.817], [1.597, 6.564, 23.696], [1.151, 1.146, 22.276], [7.748, 5.882, 18.739], [8.542, 7.849, 19.429], [8.994, 3.036, 15.579], [2.048, 1.279, 18.0], [10.258, 10.242, 21.683], [3.9, 8.182, 21.733], [10.263, 10.704, 19.759], [10.001, 1.024, 15.351], [6.184, 0.449, 24.022], [3.249, 8.295, 19.676], [2.426, 8.984, 17.6], [2.542, 3.034, 19.846], [9.942, 8.503, 18.166], [3.429, 1.18, 19.654], [9.032, 4.585, 19.543], [2.144, 9.986, 19.921], [7.933, 4.706, 23.13], [9.329, 9.574, 15.102], [6.464, 1.331, 21.718], [9.91, 6.28, 20.071], [7.725, 9.991, 19.529], [6.694, 3.145, 23.613], [9.325, 6.438, 23.142], [3.85, 1.333, 21.769], [4.052, 6.42, 23.654], [0.742, 9.979, 18.092], [2.726, 1.529, 23.415], [6.788, 8.121, 18.158], [9.408, 9.71, 11.939], [8.722, 7.168, 11.484], [9.274, 6.527, 15.722], [3.86, 3.385, 14.066], [6.263, 0.946, 13.855], [4.844, 9.297, 16.593], [1.925, 4.818, 18.141], [3.877, 5.196, 15.418], [0.62, 2.966, 16.108], [5.49, 3.825, 16.082], [8.171, 9.208, 14.697], [1.01, 6.722, 16.358], [-0.113, 6.652, 16.046], [0.192, 7.676, 13.13], [7.113, 9.711, 15.119], [7.074, 1.149, 17.636], [3.479, 7.527, 16.215], [5.023, 5.01, 15.982], [7.643, 3.073, 19.174], [8.144, 8.275, 13.764], [3.288, 0.308, 16.273], [-0.593, 3.437, 16.34]]}, "run_times": ["melt and quench of 2 cells with the learned potential PET-MAD, 64 runs (166 atoms): 2,106 to 6,745 s each on 4 vCPUs (AMD EPYC, Intel Xeon).", "r²SCAN relaxation, 125 runs (166 atoms): 161 to 999 s each on 16 vCPUs (AMD EPYC, Intel Xeon).", "HSE06 single point, 4 runs (166 atoms): 435 to 1,223 s each on 16 vCPUs (AMD EPYC, Intel Xeon)."]}